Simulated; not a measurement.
{"formula": "Na3Sr2EuBiP2", "space_group": "Amm2", "property": "Mössbauer parameters", "of": {"nucleus": "151Eu"}, "method": {"name": "r²SCAN+rVV10", "program": "dft", "known_error": "In our tests its isomer shifts missed 26 measured ones by 1.3 mm/s on average, of a range of 14."}, "notes": ["The parameters are for atoms at rest. Velocities are for the γ ray of 21.54 keV. The coupling is eQVzz, for the ground level's tabulated quadrupole moment Q of +903 mb (Stone, IAEA, INDC(NDS)-0833, 2021).", "The isomer shift is against EuF₃, from the density at the nucleus by a straight line that is fitted to the measured shifts of 26 sites. It spreads the shifts of Eu(II) about half as widely again as they are measured. For Eu(III) it has held only in oxides and a fluoride. Beside Cl and Br, r²SCAN left that ion partly divalent, and its shift 4 mm/s too low. We haven't compared this nucleus's calculated couplings with measured ones.", "Spin–orbit coupling is left out, which can move the gradients at and beside Eu and Bi. In our tests it moved some heavy elements' by next to nothing, and Bi's in Bi₂Se₃ by over half.", "The gradients are those of the magnetic state, whose order, uneven filling of the orbitals or slight distortion can give a site a gradient or an asymmetry that the structure's symmetry forbids.", "The remaining notes are on the crystal's structure and ground state.", "r²SCAN can make the volume of a compound of divalent Eu 5% too small.", "r²SCAN puts europium's filled 4f states too high, so the real gap may be much wider than r²SCAN's.", "With spin–orbit coupling a gap in r²SCAN+rVV10 is usually too narrow, so it needn't be nearer the real one than the gap without.", "r²SCAN+rVV10 can choose the wrong magnetic order, or give one to a crystal that really has none."], "caution": "The crystal's structure or ground state is in some doubt; see the notes after the results.", "values": {"sites": {"Eu": {"isomer_shift_mm_per_s": -11.4, "quadrupole_coupling_mm_per_s": 18.03, "Vzz_1e21_V_per_m2": 14.3, "asymmetry": 0.08, "Vzz_axis": "along c (towards a neighbouring Bi)"}}}, "structure": {"cell": {"a": 4.609, "b": 13.453, "c": 7.825}, "sites": [["Na", "2a", 0, 0, 0], ["Na", "4d", 0, 0.1288, 0.3869], ["Sr", "4e", 0.5, 0.2172, 0.0388], ["Eu", "2b", 0.5, 0, 0.6894], ["Bi", "2b", 0.5, 0, 0.2611], ["P", "4d", 0, 0.1645, 0.7561]], "relaxed_in": "r²SCAN+rVV10", "starting_structure": "a calculated one from the Open Quantum Materials Database"}, "ground_state": {"method": "r²SCAN+rVV10", "program": "dft", "energy_above_hull_meV_per_atom": 58, "magnetic_order": "ferromagnetic", "kind_of_order_is_decided_in_this_method": false}, "notes_on_the_results": {"notes": ["No hyperfine field is given, since in our tests at Eu and Gd its contact part was 3 to 8 times the whole measured field.", "The remaining notes are on the crystal's structure and ground state.", "The magnetic order is undecided, since the lowest states are too close to rank with confidence.", "The gap depends on the order: in r²SCAN+rVV10 and on the same k-points, another state, with opposed spins and no net moment, has a gap that is 0.11 eV wider."]}, "run_times": {"this_property": ["r²SCAN+rVV10 single point with electric field gradients (9 atoms, 256 k-points, spin-polarised): 54 s on 16 vCPUs (Intel Xeon)."]}}